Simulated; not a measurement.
{"formula": "Ce5Ru3Al2", "space_group": "R3", "property": "plasma frequency and Fermi velocity", "method": {"name": "r²SCAN", "program": "The DFT code and BoltzTraP2 26.3.1", "known_error": "In our tests on 28 metals, its plasma frequencies missed the measured ones by 13% in the median and were mostly too high, most of all in the magnets Fe and FeSn, at 1.7 and 2.6 times the measured."}, "notes": ["BoltzTraP2 interpolated the bands from 690 irreducible k-points. The sums over the Fermi surface are at 300 K, without spin–orbit coupling. The plasma frequency is Drude's, unscreened. All electrons are taken to have one mean free path λ, which isn't calculated. Correlations that make electrons heavier are left out.", "These are the figures of the magnetic order that is given, and can change much with that order.", "Where Ce's 4f states lie at the Fermi level, their correlation can make the real velocity and plasma frequency far lower.", "The remaining notes are on the crystal's structure and ground state.", "r²SCAN leaves the 4f electron of trivalent Ce at the Fermi level, which can make an insulator a metal. A partly filled 4f shell has several states in r²SCAN, and a calculation can end in one that is up to 0.1 eV per atom above the lowest.", "r²SCAN can give a metal moments that are too large, or that the real one lacks, and can choose the wrong order."], "structure": {"cell": {"a": 13.872, "c": 8.278}, "sites": [["Ce", "3a", 0, 0, 0], ["Ce", "9b", 0.021, 0.7854, 0.7271], ["Ce", "9b", 0.0682, 0.1869, 0.329], ["Ce", "9b", 0.0999, 0.4156, 0.5863], ["Ru", "9b", 0.1628, 0.4667, 0.2441], ["Ru", "9b", 0.1644, 0.6938, 0.7747], ["Al", "3a", 0, 0, 0.6144], ["Al", "9b", 0.1396, 0.7726, 0.0514]], "relaxed_in": "r²SCAN", "starting_structure": "a calculated one from the Materials Project"}, "values": {"plasma_frequency_eV": 1.15, "rms_fermi_velocity_1e5_m_per_s": 1.02, "resistivity_times_mean_free_path_1e-16_ohm_m2": 45.0, "lowest_plasma_frequency_eV": 1.07, "highest_plasma_frequency_eV": 1.3, "resistivity_times_mean_free_path_along_best_axis_1e-16_ohm_m2": 37.3, "resistivity_times_mean_free_path_along_worst_axis_1e-16_ohm_m2": 50.2, "spin_polarisation_of_current_percent": -34}, "ground_state": {"method": "r²SCAN", "program": "dft", "energy_above_hull_meV_per_atom": 28, "magnetic_order": "ferromagnetic"}, "notes_on_the_results": {"notes": ["The plasma frequency is 1.07 eV in the ab plane and 1.30 along c, with a root mean square of 1.15.", "The resistivity times λ is 50.2 × 10⁻¹⁶ Ω m² in the ab plane and 37.3 along c, with a harmonic mean of 45.0.", "The mean plasma frequency is 0.66 eV for the majority spin and 0.94 eV for the minority spin, which add in squares. In these sums the two spins have 0.80 and 0.32 states per eV and atom, with root-mean-square velocities of 0.70 and 1.57 × 10⁵ m/s. With one relaxation time, the current's spin polarisation is 34%, in favour of the minority spin."]}, "run_times": {"this_property": ["r²SCAN single point with band energies, 12 runs (20 atoms, 6×6×6 k-mesh, spin-polarised): from 1.8 min (bands at 37 k-points) to 4.8 min (bands at 160 k-points) on 16 vCPUs (AMD EPYC), summing to 45 min.", "BoltzTraP2, band interpolation and Boltzmann transport, 4 runs (20 atoms): from 7 s (38 bands, 37 irreducible k-points) to 12 s (39 bands, 690 irreducible k-points) on 4 vCPUs (AMD EPYC), summing to 34 s.", "Together these used 12 vCPU-hours."]}}